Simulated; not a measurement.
{"material": "amorphous SiO₂/largely crystalline HfO₂ with an oxide layer of 75% Sr and 25% Nd", "family": "dipole layers between amorphous silica and largely crystalline hafnia", "design": {"dopant": "Nd", "codopant": "Sr", "share": 75}, "added_cations_1e14_per_cm2": {"Nd": 1.81, "Sr": 5.44}, "method": "Learned potentials made this structure. NEP89 quenched the two films, and PET-MAD relaxed them, and then, with every mass set to 25 u, melted the middle of the stack at 5000 K, held it at 3200 K for 4.5 ps, cooled it to 1400 K in 9 ps and then to 100 K, and relaxed it. r²SCAN in our DFT code at 500 eV (PAW, Γ point, dipole correction) then relaxed it for up to 12 steps, towards 0.12 eV/Å. Atoms tagged 0 stayed where the potentials put them, and those tagged 2 moved as one body. The undoped stacks' and crystalline oxides' values were calculated beforehand in our DFT code, with the same PAW files. A threshold shift is the vacuum step of a blank, which is the same stack with a layer of HfO₂, less this stack's. The learned potential is poor for open 4f shells, so it melted La in place of Nd, and only the DFT relaxation tells the two apart. There Nd is trivalent, with its 4f electrons held in the core, so their levels are left out of the gap.", "check_against_measurements": "This method missed its check: for six elements, differences between mean shifts were 0.32 V off, where 0.25 was allowed and predicting no change gives 0.44. That supports a large change's direction, and not its size. The other quantities are unchecked. No measured shift was compared for Nd. Measured with Sr alone, in other stacks: the most negative of five caps of unknown dose (Kirsch et al., Applied Physics Letters, 2008), whose shifts were 0.25 to 0.6 V in size (Sivasubramani et al., VLSI Symposium 2007).", "limits": "There is no silicon channel, gate metal or fixed charge, and the layer was put at the interface by hand. The potentials have no explicit long-range electrostatics. PET-MAD's energies favour large dipoles more than r²SCAN's do, so it probably exaggerates differences between layers. The slab's free faces can set its gap. The melt's height is fixed by an assumed volume for each oxide, which the added thickness mostly repeats.", "note": "This is one small glass. Its step scatters from glass to glass by 0.6 to 1.2 V, depending on the layer, so only the mean of many is a prediction. A state's shares are as our DFT code divides it among the atoms, and another division would give other shares.", "caution": "Some of these results are doubtful; see the notes after them.", "zero_of_the_shifts": "The blank only adds HfO₂ to HfO₂, which should shift nothing, yet its vacuum step lies 0.26 ± 0.05 V from that of the stack with no layer, for an unknown cause. So the zero of these shifts is unsure by about that much, and those from the blank were mostly more negative than the measured ones.", "threshold_shift_of_all_cells_V": {"mean": -0.955, "standard_error": 0.083, "cells": 128, "mean_from_the_stack_with_no_layer": -0.69}, "r2SCAN": {"vacuum_step_hafnia_less_silica_eV": 0.588, "slab_gap_eV": 3.231, "highest_filled_state_shares": {"O": 0.96, "Si": 0.01, "Hf": 0.03, "Nd": 0.0, "Sr": 0.01}, "lowest_empty_state_shares": {"O": 0.67, "Si": 0.25, "Hf": 0.0, "Nd": 0.0, "Sr": 0.08}, "threshold_shift_V": -1.135, "largest_force_left_eV_per_angstrom": 0.429, "dopants": {"Nd": {"effective_coordination_number": 5.93, "oxygen_bond_angstrom": 2.44, "share_of_its_oxygens_on_Si": 0.36, "share_of_its_oxygens_on_Hf": 0.64}, "Sr": {"effective_coordination_number": 4.88, "oxygen_bond_angstrom": 2.509, "share_of_its_oxygens_on_Si": 0.48, "share_of_its_oxygens_on_Hf": 0.61}}, "Si_O_Si_bridges": 42, "oxygens_on_one_Si": 12, "O_O_bonds": 0}, "structure_from_the_learned_potentials": {"cell_angstrom": [10.5, 10.5, 29.0], "elements": "O O Si Si O O O O O Si O O O Si Si Si O O Si O Si O O Si O Si O Si O O O O O O O Si Si O Si O Si Si Si O O O Si Si O Si O O O O Si O O Si O O O O O O Si O O O O O Si O Hf O O O O Hf Hf Hf O O O O O Hf O Hf O Hf O O O O Hf Hf O O Hf O O O Hf Hf Hf O O O O Hf O O Hf O O Hf Hf O O O O O O O O Hf O Hf O O O O Hf O O O Hf Hf O Hf O O Hf O Nd O O O Sr O O O O Sr O Sr O Nd Sr Sr Sr", "tags": "01011100010100111110101100111011011000000010000101000001101110110101001122121222111121212111222212121112122211222112112212211112111212212221121211111111111111111", "positions_angstrom": [[4.548, 9.423, 6.175], [9.78, 3.506, 9.267], [1.286, 8.733, 8.784], [0.415, 2.362, 9.733], [2.65, 9.91, 12.506], [3.619, 1.021, 10.54], [8.358, 1.677, 8.345], [8.595, 7.397, 7.639], [8.01, 4.345, 7.45], [4.325, 5.466, 9.976], [7.079, 8.586, 5.686], [10.325, 1.294, 10.752], [4.397, 6.359, 8.562], [4.321, 5.8, 7.066], [5.316, 7.806, 11.632], [3.112, 9.962, 10.997], [8.892, 8.74, 9.838], [8.655, 5.195, 12.671], [9.515, 6.129, 11.74], [0.946, 1.65, 8.327], [9.358, 7.371, 9.074], [2.76, 8.645, 8.097], [5.987, 1.531, 9.605], [2.567, 4.142, 14.527], [8.089, 6.135, 5.459], [7.242, 4.876, 6.106], [6.857, 8.36, 11.532], [4.441, 2.106, 9.638], [4.772, 7.544, 13.084], [6.336, 0.711, 5.203], [5.424, 6.26, 10.872], [2.874, 5.572, 10.676], [6.229, 2.314, 7.243], [1.988, 6.63, 17.639], [2.336, 4.113, 12.854], [0.662, 1.818, 6.716], [0.393, 9.435, 6.109], [3.767, 2.085, 8.177], [6.037, 2.273, 5.645], [2.039, 2.406, 6.141], [8.977, 3.139, 7.914], [6.831, 1.205, 8.243], [9.351, 1.231, 12.141], [0.237, 0.528, 5.81], [6.647, 10.227, 7.622], [4.456, 2.57, 5.504], [3.451, 2.866, 6.76], [8.404, 8.795, 11.388], [1.895, 8.942, 5.668], [1.788, 4.604, 11.438], [9.952, 2.892, 6.632], [6.951, 3.549, 5.134], [3.434, 4.455, 7.042], [9.718, 8.455, 5.516], [8.378, 7.651, 6.051], [1.126, 4.342, 15.245], [1.511, 3.343, 10.454], [3.227, 8.516, 6.523], [4.328, 8.836, 10.77], [0.596, 5.699, 11.714], [8.119, 2.194, 11.917], [3.613, 6.975, 6.195], [5.433, 5.627, 17.572], [4.683, 3.784, 9.997], [6.135, 9.835, 6.125], [8.964, 6.156, 10.135], [0.512, 7.299, 8.961], [10.253, 1.331, 13.432], [0.296, 9.447, 7.722], [5.799, 5.492, 6.499], [2.662, 6.744, 19.109], [1.745, 9.493, 10.14], [1.463, 0.168, 22.337], [5.298, 8.922, 21.858], [4.549, 10.221, 17.908], [0.095, 0.172, 23.81], [9.297, 7.217, 19.832], [9.3, 1.917, 23.437], [1.463, 7.168, 22.336], [9.3, 8.916, 23.44], [9.286, 2.13, 17.909], [3.192, 2.73, 15.035], [7.65, 3.926, 16.287], [3.631, 5.311, 14.874], [5.343, 7.171, 23.816], [6.384, 10.402, 16.969], [8.155, 0.167, 23.865], [5.444, 5.526, 19.503], [2.575, 1.918, 22.053], [9.765, 5.163, 19.825], [1.103, 1.518, 18.02], [3.96, 0.146, 20.302], [0.096, 7.17, 23.81], [8.155, 3.668, 23.864], [4.048, 8.916, 23.441], [6.712, 7.168, 22.342], [6.358, 7.249, 20.17], [0.048, 5.424, 21.852], [0.052, 8.832, 19.674], [7.823, 1.918, 22.054], [7.729, 5.372, 18.917], [9.484, 0.012, 19.359], [8.014, 7.258, 18.122], [1.463, 3.668, 22.336], [5.305, 9.086, 19.734], [8.155, 7.167, 23.866], [5.344, 0.17, 23.814], [7.824, 5.419, 22.053], [7.958, 6.992, 16.145], [10.376, 1.96, 19.749], [7.826, 8.917, 22.054], [5.344, 3.67, 23.816], [4.047, 5.417, 23.442], [0.327, 9.938, 15.702], [0.944, 3.703, 20.088], [4.048, 1.916, 23.443], [2.712, 0.391, 18.752], [1.426, 9.347, 18.154], [0.049, 8.922, 21.853], [5.297, 5.422, 21.858], [3.384, 5.326, 19.436], [0.095, 3.669, 23.808], [2.903, 3.669, 23.864], [3.856, 7.82, 19.202], [6.316, 1.939, 17.84], [7.785, 3.384, 18.167], [3.609, 2.244, 18.654], [6.712, 0.167, 22.342], [6.528, 0.214, 20.191], [8.287, 0.198, 16.351], [0.051, 7.259, 15.004], [2.903, 0.167, 23.864], [1.196, 8.105, 16.417], [0.048, 1.923, 21.851], [2.576, 8.918, 22.05], [1.29, 0.243, 20.293], [9.299, 5.418, 23.438], [6.712, 3.668, 22.342], [5.297, 1.923, 21.858], [9.989, 0.24, 17.348], [8.865, 3.371, 20.06], [2.902, 7.168, 23.863], [5.243, 1.759, 19.699], [2.575, 5.418, 22.052], [8.68, 8.909, 14.839], [6.725, 8.815, 18.145], [10.063, 5.005, 17.885], [2.752, 8.461, 15.368], [7.314, 4.02, 11.018], [8.706, 10.148, 12.169], [9.644, 8.515, 17.679], [1.459, 7.181, 20.158], [9.363, 7.706, 12.205], [1.913, 3.962, 17.728], [6.109, 3.617, 19.977], [5.226, 3.716, 16.076], [6.264, 9.422, 15.334], [9.43, 5.098, 15.386], [4.913, 7.346, 15.635], [2.336, 7.514, 13.245], [1.856, 0.777, 14.279]]}, "structure_after_r2SCAN": {"cell_angstrom": [10.5, 10.5, 29.0], "elements": "O O Si Si O O O O O Si O O O Si Si Si O O Si O Si O O Si O Si O Si O O O O O O O Si Si O Si O Si Si Si O O O Si Si O Si O O O O Si O O Si O O O O O O Si O O O O O Si O Hf O O O O Hf Hf Hf O O O O O Hf O Hf O Hf O O O O Hf Hf O O Hf O O O Hf Hf Hf O O O O Hf O O Hf O O Hf Hf O O O O O O O O Hf O Hf O O O O Hf O O O Hf Hf O Hf O O Hf O Nd O O O Sr O O O O Sr O Sr O Nd Sr Sr Sr", "tags": "01011100010100111110101100111011011000000010000101000001101110110101001122121222111121212111222212121112122211222112112212211112111212212221121211111111111111111", "positions_angstrom": [[4.548, 9.423, 6.175], [9.807, 3.533, 9.23], [1.286, 8.733, 8.784], [0.416, 2.395, 9.711], [2.645, 10.047, 12.452], [3.601, 1.084, 10.521], [8.358, 1.677, 8.345], [8.595, 7.397, 7.639], [8.01, 4.345, 7.45], [4.277, 5.492, 9.973], [7.079, 8.586, 5.686], [10.331, 1.302, 10.704], [4.397, 6.359, 8.562], [4.321, 5.8, 7.066], [5.297, 7.903, 11.577], [3.096, 10.025, 10.953], [8.916, 8.818, 9.745], [8.612, 5.475, 12.75], [9.508, 6.281, 11.742], [0.946, 1.65, 8.327], [9.358, 7.404, 9.067], [2.76, 8.645, 8.097], [5.976, 1.53, 9.592], [2.481, 4.571, 14.429], [8.089, 6.135, 5.459], [7.242, 4.876, 6.106], [6.854, 8.318, 11.31], [4.45, 2.142, 9.633], [4.858, 7.82, 13.077], [6.336, 0.711, 5.203], [5.314, 6.292, 10.933], [2.793, 5.612, 10.56], [6.229, 2.314, 7.243], [2.172, 7.472, 17.47], [2.348, 4.17, 12.78], [0.662, 1.818, 6.716], [0.393, 9.435, 6.109], [3.767, 2.085, 8.177], [6.037, 2.273, 5.645], [2.039, 2.406, 6.141], [8.977, 3.139, 7.914], [6.831, 1.205, 8.243], [9.277, 1.266, 11.998], [0.237, 0.528, 5.81], [6.647, 10.227, 7.622], [4.456, 2.57, 5.504], [3.451, 2.866, 6.76], [8.364, 8.858, 11.274], [1.895, 8.942, 5.668], [1.74, 4.677, 11.391], [9.952, 2.892, 6.632], [6.951, 3.549, 5.134], [3.434, 4.455, 7.042], [9.718, 8.455, 5.516], [8.378, 7.651, 6.051], [1.009, 4.961, 14.968], [1.493, 3.367, 10.454], [3.227, 8.516, 6.523], [4.3, 8.897, 10.693], [0.547, 5.75, 11.679], [8.196, 2.4, 11.804], [3.613, 6.975, 6.195], [5.463, 6.473, 17.367], [4.671, 3.818, 9.995], [6.135, 9.835, 6.125], [8.923, 6.227, 10.145], [0.512, 7.299, 8.961], [10.097, 1.072, 13.354], [0.296, 9.447, 7.722], [5.799, 5.492, 6.499], [2.816, 7.558, 18.952], [1.728, 9.537, 10.111], [1.606, 1.114, 22.124], [5.441, 9.868, 21.645], [4.612, 11.053, 17.664], [0.238, 1.118, 23.597], [9.456, 8.146, 19.669], [9.444, 2.864, 23.224], [1.606, 8.114, 22.123], [9.444, 9.862, 23.227], [9.33, 3.06, 17.741], [3.105, 3.258, 15.133], [7.655, 4.821, 16.143], [3.502, 5.808, 14.64], [5.486, 8.117, 23.603], [6.439, 11.301, 16.704], [8.298, 1.114, 23.652], [5.531, 6.512, 19.301], [2.718, 2.864, 21.84], [9.885, 6.103, 19.641], [1.164, 2.422, 17.843], [4.072, 1.054, 20.065], [0.239, 8.117, 23.598], [8.298, 4.615, 23.651], [4.191, 9.863, 23.228], [6.855, 8.114, 22.129], [6.574, 8.221, 19.928], [0.191, 6.37, 21.64], [0.221, 9.763, 19.507], [7.966, 2.864, 21.841], [7.833, 6.32, 18.694], [9.611, 0.936, 19.202], [8.142, 8.232, 18.003], [1.606, 4.614, 22.123], [5.431, 10.012, 19.513], [8.298, 8.113, 23.654], [5.487, 1.116, 23.602], [7.967, 6.365, 21.84], [8.071, 7.93, 16.022], [10.46, 2.901, 19.566], [7.969, 9.864, 21.841], [5.487, 4.616, 23.603], [4.19, 6.364, 23.229], [0.499, 10.794, 15.673], [1.036, 4.645, 19.856], [4.191, 2.863, 23.23], [2.814, 1.323, 18.529], [1.651, 10.17, 18.052], [0.192, 9.868, 21.64], [5.44, 6.369, 21.646], [3.485, 6.115, 19.27], [0.238, 4.616, 23.596], [3.046, 4.615, 23.651], [4.116, 8.517, 19.088], [6.387, 2.807, 17.64], [7.812, 4.299, 18.028], [3.738, 3.157, 18.406], [6.856, 1.113, 22.13], [6.637, 1.145, 19.966], [8.375, 1.064, 16.162], [0.187, 8.095, 14.906], [3.046, 1.114, 23.652], [1.319, 8.968, 16.333], [0.191, 2.869, 21.638], [2.72, 9.864, 21.837], [1.419, 1.194, 20.085], [9.442, 6.364, 23.225], [6.855, 4.615, 22.129], [5.44, 2.87, 21.645], [10.04, 1.18, 17.206], [8.963, 4.328, 19.874], [3.045, 8.114, 23.65], [5.338, 2.69, 19.514], [2.718, 6.364, 21.839], [8.926, 9.86, 14.691], [6.807, 9.746, 17.893], [10.204, 5.995, 17.678], [2.863, 9.241, 15.23], [7.188, 4.284, 11.266], [8.446, 10.287, 11.968], [9.792, 9.454, 17.541], [1.618, 8.075, 19.958], [9.418, 7.885, 12.1], [2.007, 4.82, 17.543], [6.212, 4.557, 19.729], [5.2, 4.489, 16.003], [6.336, 10.33, 15.068], [9.464, 6.027, 15.422], [5.127, 8.223, 15.535], [2.335, 7.773, 13.404], [2.028, 1.18, 14.082]]}, "notes_on_the_results": {"known_limit": "Where our DFT code holds a lanthanide's 4f shell in the core, it uses pslibrary's PAW files with an added f projector. That projector was set by agreement with VASP, so a repeat in VASP isn't wholly independent. "}, "run_times": ["melt and quench of 2 cells with the learned potential PET-MAD, 64 runs (161 atoms): 1,930 to 5,712 s each on 4 vCPUs (AMD EPYC, Intel Xeon).", "r²SCAN relaxation in our DFT code, 128 runs (161 atoms): 146 to 1,354 s each on 16 vCPUs (AMD EPYC, Intel Xeon).", "HSE06 single point in our DFT code, 4 runs (161 atoms): 535 to 1,103 s each on 16 vCPUs (AMD EPYC, Intel Xeon)."]}